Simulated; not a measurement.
{"formula": "La3Co7C2", "space_group": "R-3m", "property": "Bader charges", "method": {"name": "r²SCAN, with Bader's analysis of the density", "program": "our DFT code", "known_error": "In our tests on over 100 crystals, our DFT code's and VASP's mean charges of an element differed by 0.01 e in the median, and by about 0.3 e at most, in perchlorates, where our DFT code's match a calculation with all the electrons."}, "notes": ["Sites are numbered by element in the order of the structure's list, and are given only where an element's atoms differ by 0.05 e or more.", "A Bader charge is not an oxidation state: in a salt it's usually smaller, and in an alloy it also counts how the atoms share the space.", "Our own script averages the atoms' charges, and gives any maximum of the density on a bond between two like atoms of a non-metal or metalloid to those atoms.", "Electrons between the atoms, as in an electride, count as an atom's unless the density has a maximum there.", "The remaining notes are on the crystal's structure and ground state.", "r²SCAN puts the magnetic metals Cr, Fe and Co too low in energy beside many of their compounds, so one that has been made can seem unstable, most of all where that element is among its competing phases.", "r²SCAN can give a metal moments that are too large, or that the real one lacks, and can choose the wrong order."], "values": {"mean_charges_e": {"La": 1.12, "Co": -0.17, "C": -1.09}, "charges_of_unlike_sites_e": {"La1": 1.22, "La2": 1.07, "Co1": -0.47, "Co2": -0.12}, "mean_basin_volumes_Å3": {"La": 18.9, "Co": 12.7, "C": 8.5}}, "structure": {"cell": {"a": 5.151, "c": 21.217}, "sites": [["La", "3a", 0, 0, 0], ["La", "6c", 0, 0, 0.1444], ["Co", "3b", 0, 0, 0.5], ["Co", "18h", 0.1611, 0.8389, 0.394], ["C", "6c", 0, 0, 0.3295]], "relaxed_in": "r²SCAN", "starting_structure": "a calculated one, made by putting other elements into a structure from the Materials Project or the Crystallography Open Database and relaxing it with the learned potential PET-OMat"}, "ground_state": {"method": "r²SCAN", "program": "our DFT code", "energy_above_hull_meV_per_atom": 151, "magnetic_order": "antiferromagnetic"}, "run_times": {"this_property": ["Our DFT code, r²SCAN single point with Bader charges (24 atoms, 392 k-points, spin-polarised): 77 s on 16 vCPUs (AMD EPYC)."]}}